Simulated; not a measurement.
{"material": "amorphous Si₇₇B₂₃ oxide", "family": "silicate glasses and oxynitrides", "design": {"base": "Si", "second": "B", "second_percent": 23, "third": null, "third_percent": 0, "fourth": null, "fourth_percent": 0, "nitrogen": 0}, "nominal_atomic_percent": {"B": 7.97, "O": 65.34, "Si": 26.69}, "method": "The learned potential PET-MAD-S 1.6 cooled 6 melts of about 100 atoms (starting temperature 4500 K) at 120 K/ps, with its pressure corrected to DFT's, to 45% of their starting temperature, and then to 300 K in a few ps. r²SCAN+rVV10 then relaxed each glass's atoms and volume at 0 K. Springs kept the hot anions from pairing. So fast a quench leaves more disorder than a real glass has, and the composition may really crystallise or unmix. VASP then calculated the cells in r²SCAN+rVV10 at one k-point, without spin. A cell counts as relaxed if no force is over 0.15 eV/Å. A learned potential proposes how the ions follow a strain or a field, and directions in which it slides are pinned. That can leave one cell's modulus a fifth too high. The moduli are Voigt's averages, an upper bound. Neighbours are counted within 1.32 times the cation's usual distance to its three nearest anions, and their means are over the cations. The mean bond length averages each kind of bond's median. The formation energy is from the elements' crystals and molecules, whose runs had their own cutoff and k-meshes, with no correction. The electrons' responses are plain r²SCAN's. The spectrum is of independent electrons on a finer mesh, with the empty bands raised by HSE06's shift. Tauc's line is fitted where α is 30,000 to 200,000 per cm, and no gap is given where it ends well below the cells' lowest transitions. The index is at 633 nm, from ε∞ in a finite field, with that spectrum's dispersion.", "check_against_measurements": {"summary": "Against measurements on dense films and bulk glasses of oxides and oxynitrides, this method's mean error, and its root-mean-square error in a change, were: density 1% low and 5% (45 cases); Young's modulus 18% low and 21% (29 cases); index 1% high and 3% (34 cases); dielectric constant κ 3% low and 37% (76 cases); Tauc gap 13% low and 23% (31 cases, and 1 with no value). Over amorphous materials of all sorts, they were 1% high and 2% for 50 bond lengths, and 1% high and 13% for 53 coordination numbers. No formation energy or thermal conductivity was compared.", "properties": {"density": {"bar": "met", "least_change_taken_as_resolved": "12%"}, "Young's modulus": {"bar": "missed, with an error in a change of 21% (23% among films), against a bar of 11% and 64% for predicting no change", "least_change_taken_as_resolved": "26%"}, "refractive index": {"bar": "missed, with an error in a change of 4.1% among films, against a bar of 3.5% and 19% for predicting no change", "least_change_taken_as_resolved": "7%"}, "dielectric constant κ": {"bar": "missed, with an error in a change of 37% (45% among films), against a bar of 15% and 90% for predicting no change", "least_change_taken_as_resolved": "57%"}, "Tauc gap": {"bar": "missed, with an error in a change of 23%, against a bar of 9% and 39% for predicting no change", "least_change_taken_as_resolved": "26%"}, "mean bond length": {"bar": "missed, with an error in a change of 2.7% among films, against a bar of 2% and 22% for predicting no change", "least_change_taken_as_resolved": "4%"}, "mean coordination number": {"bar": "missed, with an error in a change of 13% (15% among films), against a bar of 10% and 69% for predicting no change", "least_change_taken_as_resolved": "17%"}}}, "caution": "Some of these results are doubtful; see the notes after them.", "density_g_per_cm3": {"mean": 2.151, "standard_error": 0.029, "cells": 6}, "youngs_modulus_gpa": {"mean": 50.506, "standard_error": 2.13, "cells": 6}, "refractive_index": {"mean": 1.465, "standard_error": 0.008, "cells": 4}, "static_dielectric_constant": {"mean": 3.698, "standard_error": 0.072, "cells": 4}, "tauc_gap_ev": {"mean": 8.385, "standard_error": 0.028, "cells": 4}, "mean_coordination": {"mean": 3.756, "standard_error": 0.006, "cells": 6}, "mean_bond_length_angstrom": {"mean": 1.575, "standard_error": 0.001, "cells": 6}, "formation_energy_ev_per_atom": {"mean": -2.872, "standard_error": 0.005, "cells": 6}, "reuss_lower_bound_on_youngs_modulus_gpa": 37.093, "neighbours": {"B": {"O": {"number": 2.938, "median_distance_angstrom": 1.368}}, "O": {"B": {"number": 0.358, "median_distance_angstrom": 1.368}, "Si": {"number": 1.635, "median_distance_angstrom": 1.62}}, "Si": {"O": {"number": 4.0, "median_distance_angstrom": 1.62}}}, "spectrum": {"note": "Near and below the gap it includes the defect states that so fast a quench leaves.", "photon_energy_ev": [7.4, 7.9, 8.4, 8.9, 9.4, 9.9, 10.4, 10.9, 11.4], "epsilon_2": [0.002, 0.012, 0.042, 0.13, 0.422, 0.898, 1.398, 1.517, 1.796]}, "notes_on_the_results": {"known_limit": "Over the 6 cells of amorphous Si₇₇B₂₃ oxide, 3 of the 48 B atoms have only two neighbours. The learned potential's fast quench often leaves such atoms, so boron's coordination here, and the properties that depend on it, needn't be a real glass's.", "remarks": ["HSE06's highest filled and lowest empty levels at Γ, which may be a defect's, lie 7.27, 7.41, 7.21, 7.18 eV apart in the cells. It puts the six levels on each side of the gap 1.15 eV further apart, on average, than r²SCAN does.", "Tauc's line is fitted to the cells' mean r²SCAN spectrum of independent electrons, raised by that much, where α is 30,000 to 200,000 cm⁻¹. α first reaches 10,000 cm⁻¹ at 8.40 eV and 100,000 cm⁻¹ at 9.35 eV.", "The cells' own indices are 1.443, 1.468, 1.472, 1.479, and those cells' mean density is 2.166 g/cm³."]}, "run_times": ["melt and quench on the learned potential PET-MAD-S 1.6 (with VASP's single points, to correct its pressure), 5 runs (101 atoms): 4,156 to 7,493 s each on 4 vCPUs (AMD EPYC, Intel Xeon).", "r²SCAN+rVV10 relaxation in VASP, 6 runs (98 to 101 atoms): 208 to 460 s each on 16 vCPUs (AMD EPYC, Intel Xeon).", "r²SCAN response to a field in VASP, 4 runs (101 atoms): 721 to 2,018 s each on 16 vCPUs (AMD EPYC, Intel Xeon).", "r²SCAN response to a field in VASP (again, by damped steps, as the Born charges had missed their sum rule), 3 runs (101 atoms): 1,716 to 2,259 s each on 16 vCPUs (AMD EPYC).", "r²SCAN+rVV10 force constants in VASP, 4 runs (101 atoms): 496 to 609 s each on 16 vCPUs (AMD EPYC).", "r²SCAN+rVV10 elastic constants in VASP, 6 runs (98 to 101 atoms): 674 to 1,132 s each on 16 vCPUs (AMD EPYC, Intel Xeon).", "HSE06 levels in VASP, 4 runs (101 atoms): 117 to 190 s each on 16 vCPUs (AMD EPYC, Intel Xeon).", "r²SCAN optical spectrum in VASP, 4 runs (101 atoms): 394 to 609 s each on 16 vCPUs (AMD EPYC).", "melt and quench on the learned potential PET-MAD-S 1.6 (98 atoms): 6,412 s on 4 vCPUs (AMD EPYC)."]}